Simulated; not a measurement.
{"material": "amorphous Si₇₇Al₂₃ oxide", "nominal_atomic_percent": {"Al": 7.97, "O": 65.34, "Si": 26.69}, "how_its_cells_were_made": "The learned potential PET-MAD-S 1.6 cooled 6 melts of about 100 atoms (starting temperature 4100 to 4400 K) at 91 to 98 K/ps, with its pressure corrected to DFT's, to 45% of their starting temperature, and then to 300 K in a few ps. VASP, in r²SCAN+rVV10 without spin, then relaxed each glass's atoms and volume at 0 K. Springs kept the hot anions from pairing. So fast a quench leaves more disorder than a real glass has, and the composition may really crystallise or unmix.", "cell": "Number 4 of 6. One cell's values scatter about the glass's.", "atoms_in_the_cell": {"Al": 8, "O": 66, "Si": 27}, "structure": {"method": "A learned potential's quench, last relaxed in r²SCAN+rVV10 by our DFT code.", "cubic_cell_side_angstrom": 11.002, "positions_angstrom": {"Al": [[2.43, 5.99, 1.76], [7.13, 2.52, 9.12], [1.93, 1.63, 3.99], [8.23, 8.18, 9.43], [3.32, 0.28, 1.62], [2.71, 2.86, 6.38], [5.45, 5.03, 2.61], [5.73, 6.58, 10.52]], "O": [[9.51, 7.09, 8.92], [10.01, 7.94, 3.25], [1.49, 9.75, 5.34], [3.53, 8.66, 9.33], [2.66, 6.39, 5.22], [5.01, 0.36, 1.9], [6.68, 2.7, 10.89], [6.83, 10.66, 3.79], [0.72, 2.45, 3.05], [10.67, 10.75, 10.17], [5.01, 3.57, 1.74], [1.64, 4.2, 6.24], [0.5, 5.75, 10.78], [4.86, 7.74, 0.43], [5.82, 3.41, 8.47], [5.22, 7.14, 4.83], [3.06, 2.26, 7.94], [6.86, 7.19, 9.5], [5.0, 8.08, 7.2], [3.1, 2.87, 4.4], [1.76, 1.26, 9.83], [0.81, 8.0, 9.23], [8.55, 3.41, 8.89], [2.37, 7.3, 0.33], [2.44, 1.72, 1.37], [5.51, 10.17, 8.65], [10.85, 8.13, 0.71], [10.52, 1.68, 8.36], [2.71, 0.1, 3.41], [9.7, 3.33, 6.48], [4.56, 3.3, 6.22], [2.21, 4.31, 1.68], [7.47, 7.54, 6.16], [7.97, 9.34, 7.92], [5.18, 4.99, 10.67], [5.37, 4.45, 4.2], [8.44, 1.43, 5.09], [9.72, 10.21, 1.66], [10.93, 4.19, 8.8], [2.25, 3.94, 9.83], [5.79, 5.61, 6.93], [5.43, 1.73, 4.19], [7.22, 1.7, 2.31], [10.13, 8.28, 6.82], [1.2, 6.69, 2.71], [8.71, 9.83, 5.39], [0.03, 5.95, 4.89], [1.92, 1.22, 5.8], [8.71, 1.12, 0.21], [0.85, 6.45, 7.27], [7.11, 5.45, 2.32], [3.96, 6.2, 2.75], [4.19, 2.39, 10.4], [7.46, 0.89, 8.72], [0.32, 3.17, 0.39], [7.11, 3.4, 6.2], [8.68, 3.56, 1.39], [0.97, 9.49, 2.72], [6.62, 10.96, 6.39], [3.25, 8.53, 3.76], [8.52, 3.88, 4.07], [3.08, 9.84, 0.69], [3.38, 10.18, 7.09], [0.95, 10.66, 7.83], [9.82, 5.5, 2.55], [8.39, 9.48, 10.54]], "Si": [[3.73, 7.04, 4.2], [0.48, 0.61, 9.08], [7.65, 0.03, 5.13], [9.35, 10.62, 0.12], [1.3, 5.71, 5.89], [8.48, 3.03, 5.44], [7.89, 2.24, 0.99], [10.6, 8.93, 2.11], [10.81, 7.41, 8.04], [8.6, 8.67, 6.49], [0.78, 7.33, 10.7], [1.94, 10.73, 6.57], [4.31, 9.26, 8.05], [5.15, 3.45, 0.15], [0.7, 4.24, 10.21], [2.83, 2.45, 9.49], [6.05, 0.83, 2.98], [3.54, 8.51, 10.96], [9.9, 3.16, 8.11], [5.86, 4.0, 7.0], [1.39, 2.92, 1.63], [8.48, 4.62, 2.62], [4.69, 3.08, 4.57], [6.88, 10.66, 7.95], [10.77, 6.48, 3.38], [5.9, 7.09, 6.3], [2.09, 9.63, 3.84]]}}, "density": {"method": "The volume that VASP's r²SCAN+rVV10 gave after the learned potential's quench.", "known_error": "It was 4% from the measured density (root mean square) in 45 oxide glasses and dense films.", "g_per_cm3": 2.53}, "thermal_conductivity": {"method": "Calculated by the harmonic theory of Allen and Feldman, in r²SCAN+rVV10 without spin, by our plane-wave PAW DFT code. That relaxed the cell's atoms again at its volume, to 0.003 eV/Å, and found its force constants by perturbation theory, at 500 eV and Γ. They were interpolated to 4×4×4 wavevectors, with the long-ranged forces of the Born charges. A mode's diffusivity sums its couplings to the others by the heat flux, and we gave that sum's delta function a Gaussian's standard deviation of 1.5 meV, which is four spacings of the lower half of the modes. The modes have Bose–Einstein statistics, and the structure is frozen at every temperature. Anharmonicity, the long free paths of sound waves, any electrons' heat and a film's interfaces are left out.", "known_error": "It usually reads low, and it failed its check on films. For about 55 bulk oxide glasses at room temperature, it gave a median 0.8 of the measured value, and 0.65 to 1.1 for eight in ten. About a quarter of those were measured as diffusivities, which we multiplied by our own heat capacities. For 19 oxide and nitride films the median was 0.8 too, but that range was 0.5 to 1.6, and it predicted the changes between one laboratory's films no better than assuming none. In–Zn and In–Ga–Zn oxides read 0.45 to 0.75, and no oxide of Hf or Zr could be checked. Other temperatures are nearly unchecked, and the cold values can be much lower still, as Si₃N₄'s was at 100 K.", "at_300_k_w_per_m_k": 1.04, "along_x_y_and_z_at_300_k_w_per_m_k": [0.963, 1.09, 1.08], "by_temperature_w_per_m_k": {"100 K": 0.492, "150 K": 0.706, "200 K": 0.856, "250 K": 0.964, "300 K": 1.04, "400 K": 1.16, "500 K": 1.22, "600 K": 1.27}}, "dielectric_response": {"method": "Perturbation theory in r²SCAN+rVV10 by our DFT code, on a shifted 2×2×2 mesh, with the ions' part from the harmonic modes at Γ. One soft mode can dominate that part in a cell.", "known_error": "These weren't themselves checked against measurements. In 356 oxide cells both constants were a median 2% above those of a method in VASP, whose static constant erred by about 25% against measured oxides. That one was 1.6 to 1.8 times too high for five of nine films with much La or Zr, and only 0.4 to 0.6 of the four highest measured constants, those of Nb₂O₅, SrTa₂O₆, LaLuO₃ and a bismuth borate.", "electronic_dielectric_constant": 2.36, "static_dielectric_constant": 4.9, "mean_born_charges_e": {"Al": 2.68, "O": -1.66, "Si": 3.27}}, "run_times": ["r²SCAN+rVV10 relaxation, perturbation theory with a field and Allen–Feldman sums in our DFT code (101 atoms): 516 s on 16 vCPUs (AMD EPYC)."]}